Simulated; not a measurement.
{"formula": "RbTlPaBr6", "space_group": "P-31c", "property": "electric field gradients and quadrupole couplings", "method": {"name": "r²SCAN+rVV10", "program": "dft", "known_error": "In our tests on 74 crystals, none a known magnet or with a U, 83 quadrupole couplings lay typically 10% from the measured ones, but small ones can be far off, and in four salts with nearly degenerate d orbitals Fe's Mössbauer splittings were mostly 1.6 to 3 times too large."}, "notes": ["The gradients are for atoms at rest. Vzz is the tensor's principal value of largest size. A coupling is the size of eQVzz/h, for the isotope's tabulated quadrupole moment Q (Stone, IAEA, INDC(NDS)-0833, 2021).", "Spin–orbit coupling is left out, which can move the gradients at and beside Tl and Pa. In our tests it moved some heavy elements' by next to nothing, and Bi's in Bi₂Se₃ by over half.", "We haven't compared a gradient at Tl with measurement, so the known error doesn't cover it.", "The gradients are those of the magnetic state, whose order, uneven filling of the orbitals or slight distortion can give a site a gradient or an asymmetry that the structure's symmetry forbids. Where it makes a site's atoms differ, the largest is given. An NQR line leaves out the hyperfine field of that order, which would split it.", "The remaining notes are on the crystal's structure and ground state.", "Few compounds of Pa have been made, so a missing competing phase is likelier than usual.", "A partly filled 5f shell has several states in r²SCAN, and a calculation can end in one that is up to 0.1 eV per atom above the lowest, with another gap and another ranking of the magnetic orders.", "r²SCAN puts the filled 5f levels of protactinium too high and the empty ones too low, so the real gap may be much wider than r²SCAN's, as it was by 1.5 to 2 eV in our tests of three dioxides.", "With spin–orbit coupling a gap in r²SCAN+rVV10 is usually too narrow, so it needn't be nearer the real one than the gap without.", "r²SCAN+rVV10 can choose the wrong magnetic order, or give one to a crystal that really has none."], "caution": "The crystal's structure or ground state is in some doubt; see the notes after the results.", "values": {"sites": {"Rb": {"Vzz_1e21_V_per_m2": 1.91, "asymmetry": 0.0, "isotope": "87Rb", "quadrupole_coupling_size_MHz": 6.17, "highest_NQR_line_MHz": 3.08}, "Tl": {"Vzz_1e21_V_per_m2": 6.26, "asymmetry": 0.0}, "Pa": {"Vzz_1e21_V_per_m2": null}, "Br": {"Vzz_1e21_V_per_m2": 9.02, "asymmetry": 0.53, "Vzz_axis": "at 15° to its shortest bond (to Pa)", "isotope": "79Br", "quadrupole_coupling_size_MHz": 67.3, "highest_NQR_line_MHz": 35.2}}}, "structure": {"cell": {"a": 8.222, "c": 12.257}, "sites": [["Rb", "2c", "1/3", "2/3", 0.25], ["Tl", "2b", 0, 0, 0], ["Pa", "2d", "2/3", "1/3", 0.25], ["Br", "12i", 0.0557, 0.3837, 0.6195]], "relaxed_in": "r²SCAN+rVV10", "starting_structure": "a calculated one from the Alexandria database"}, "ground_state": {"method": "r²SCAN+rVV10", "program": "dft", "energy_above_hull_meV_per_atom": 53, "magnetic_order": "ferromagnetic", "kind_of_order_is_decided_in_this_method": false}, "notes_on_the_results": {"notes": ["In 10²¹ V/m², Vzz comes out as +2.97 (asymmetry 0.00) at Pa. That isn't given as a value, since the f shell may be partly filled, and this calculation can't be relied on for which of its orbitals are filled.", "By Löwdin's projections, Br's p orbital along the axis of Vzz holds 1.70 electrons, and the two across it 1.83 each on average. These counts move charge from anions to cations, so they compare only between sites with like neighbours, and to about 0.03 electron. In our tests an imbalance of under 0.2 electron followed the gradient poorly.", "The remaining notes are on the crystal's structure and ground state.", "The ground state's moments on protactinium are the spins alone, without the orbital moments that spin–orbit coupling brings. The real moments on protactinium, and their order, may be quite different, or they may vanish.", "The magnetic order is undecided, since the lowest states are too close to rank with confidence. The spins lie 7.8 Å or more apart and hardly couple, so they would be paramagnetic at all but the lowest temperatures."]}, "run_times": {"this_property": ["r²SCAN+rVV10 single point with electric field gradients (18 atoms, 75 k-points, spin-polarised): 44 s on 16 vCPUs (Intel Xeon).", "r²SCAN+rVV10 single point (18 atoms, 75 k-points, spin-polarised): 41 s on 16 vCPUs (Intel Xeon).", "Together these used 23 vCPU-minutes."]}}